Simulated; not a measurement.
{"formula": "BaSi2O5", "space_group": "Pnma", "property": "the electronic and static permittivities, Born charges and optical vibrations at Γ", "method": {"name": "the dielectric response, starting from the crystal as relaxed in r²SCAN+D4", "program": "our DFT code", "run_in": "r²SCAN+D4", "as_run": ["Our DFT code calculated the response to a field by perturbation theory in r²SCAN, and the vibrations at Γ from displacements in r²SCAN+D4, for the relaxed crystal."], "by_quantity": ["birefringence: r²SCAN, of the electrons alone, at long wavelengths; in size", "electronic permittivity: r²SCAN", "refractive index: r²SCAN, of the electrons alone, at long wavelengths"], "in_general": "Perturbation theory gives the electronic permittivity and, except in most magnets, the Born charges. Where it can't take the ground state's functional, another stands in. Harmonic vibrations give the ions' part. Against measurements, r²SCAN's electronic permittivity was typically 5% off (HSE06's 2%), at worst 31% high or 66% low, and the top frequency 3%. Across 120 crystals, r²SCAN's static permittivity was typically 4% off below 20, and 21% above. Our DFT code gives the electrons' response and force constants. A repeat uses VASP. Our own scripts take slopes where runs give only forces or Berry phases, impose symmetry and sum rules, find the modes, and apply Gonze and Lee's formulas."}, "notes": ["Our DFT code calculated the response to a field by perturbation theory in r²SCAN, and the vibrations at Γ from displacements in r²SCAN+D4, for the relaxed crystal."], "values": {"electronic_permittivity": "2.64 (in r²SCAN)", "static_permittivity": 7.5, "refractive_index": "1.626 (in r²SCAN)", "birefringence": "0.029 (in r²SCAN)", "lowest_optical_vibration_at_Γ_in_cm⁻¹": 53, "highest_vibration_at_Γ_without_the_longitudinal_shift_in_cm⁻¹": 1179, "highest_vibration_at_Γ_with_the_longitudinal_shift_in_cm⁻¹": 1179}, "structure": {"cell": {"a": 13.519, "b": 7.675, "c": 4.605}, "sites": [["Ba", "4c", 0.0433, 0.25, 0.2148], ["Si", "8d", 0.1832, 0.5482, 0.6337], ["O", "4c", 0.339, 0.25, 0.0367], ["O", "8d", 0.0863, 0.0375, 0.7601], ["O", "8d", 0.2189, 0.0559, 0.342]], "relaxed_in": "r²SCAN+D4", "starting_structure": "a measured one from the Crystallography Open Database"}, "notes_on_the_results": {"notes": ["Electronic permittivity ε∞, with the ions held: 2.68 along a, 2.66 along b and 2.59 along c, with a mean of 2.64. Well below the gap and above the vibrations, the mean gives a refractive index of 1.626, and the birefringence is 0.029.", "Born charges in e, as means over directions: Ba +2.63, Si +3.12, O1 −1.79 (principal values −2.91, −1.36 and −1.10), O2 −1.76 (principal values −2.12, −1.68 and −1.47), O3 −1.78 (principal values −2.76, −1.55 and −1.04).", "Static permittivity, with the ions free and the cell held: 6.36 along a, 7.97 along b and 8.22 along c, with a mean of 7.52. Of the 4.87 that the ions add to the mean, 1.15 comes from the vibration at 95 cm⁻¹ (kinetic energy 51% Ba, 29% O and 20% Si), 1.06 from that at 114 cm⁻¹ (49% Ba, 31% O and 20% Si) and 0.55 from that at 137 cm⁻¹ (56% O, 33% Ba and 11% Si). The polar vibrations' mean frequency, weighted by what each adds and taken over inverse squares, is 134 cm⁻¹.", "Optical vibrations at Γ, without the longitudinal shift, run from 53 to 1179 cm⁻¹, and number 93. The lowest one's kinetic energy is 71% O and 27% Si, and the highest one's 61% O and 39% Si. With the field that a long polar wave brings, the highest frequency in any direction is 1179 cm⁻¹."]}, "run_times": {"this_calculation": ["Our DFT code, r²SCAN+D4 finite-difference Γ-point phonons with their ground state (32 atoms, 24 k-points): 1.9 min on 16 vCPUs (AMD EPYC).", "Our DFT code, r²SCAN DFPT permittivity and Born charges with their ground state (32 atoms, 24 k-points, further k-points of its own for the field's response): 25 s on 16 vCPUs (AMD EPYC).", "Together these used 36 vCPU-minutes."]}}